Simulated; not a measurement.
{"formula": "VSn2", "space_group": "I4/mcm", "property": "altermagnetism and spin splitting", "method": {"name": "r²SCAN", "program": "dft", "known_error": "Its classing of a given order agreed with a second analysis for all 137 antiferromagnets in our tests, so it is as sure as the calculated order and structure."}, "notes": ["The values leave out spin–orbit coupling.", "The remaining notes are on the crystal's structure and ground state.", "r²SCAN puts grey tin, the reference for Sn, about 0.1 eV per atom too far below white tin, the metal (against the real difference in Mehl et al., arXiv:2010.07168). So a metal's formation energy can be about 0.1 eV too high for each Sn atom, as our fit to measured intermetallics also finds, with a wide scatter. That changes its energy above the hull only where elemental Sn is a competing phase.", "r²SCAN can give a metal moments that are too large, or that the real one lacks, and can choose the wrong order.", "r²SCAN's large moments on V made several metals' volumes over 5% too large in our tests."], "values": {"is_altermagnet": false, "largest_spin_moment_within_a_sphere_μB": 2.07}, "structure": {"cell": {"a": 6.774, "c": 5.473}, "sites": [["V", "4a", 0, 0, 0.25], ["Sn", "8h", 0.1624, 0.6624, 0]], "relaxed_in": "r²SCAN", "starting_structure": "a calculated one from the Alexandria database"}, "ground_state": {"method": "r²SCAN", "program": "dft", "energy_above_hull_meV_per_atom": 4, "magnetic_order": "antiferromagnetic"}, "notes_on_the_results": {"notes": ["In the calculated order, spins are opposed in all of the V–V pairs at 2.74 Å. The real crystal's pattern can be another.", "It isn't an altermagnet, since a translation takes one spin's atoms to the other's, which makes the two spins' bands the same at every k-point. None of the orders that were searched is one."]}}